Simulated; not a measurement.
{"formula": "SrAgIrF6", "space_group": "P-31c", "property": "refractive index and optical absorption", "method": {"name": "r²SCAN by independent particles, moved to HSE06's gap, without excitons, local fields, phonons or spin–orbit coupling", "program": "dft", "known_error": "In our tests on 54 crystals with direct gaps over 1.2 eV, it missed the refractive index measured below the gap by 3% on average, while Abbe numbers were about a quarter too high, and absorption near the edge was often only half the measured."}, "notes": ["If p, d or f levels of Ir form a band edge, spin–orbit coupling mixes them, which can brighten a weak or forbidden transition, though not one that parity forbids, and can shrink the spread between polarisations.", "If this gap lies between the filled and the empty d levels of Ir, excitations within that shell can absorb light far below it.", "The onsets share the error of HSE06's gap. We have no test on such crystals, and in our tests on nine compounds of Pd, Pt or Ir without moments, none an oxide, fluoride or chloride, HSE06 missed the measured gap by 0.3 eV on average, either way.", "The remaining notes are on the crystal's structure and ground state.", "r²SCAN puts Cu's and Ag's filled d levels too high, so such a compound's gap is typically 1 to 2 eV too narrow, and can close.", "With spin–orbit coupling a gap in r²SCAN is usually too narrow, so it needn't be nearer the real one than the gap without."], "caution": "Some of these results are doubtful; see the notes after them.", "values": {"refractive_index_at_long_wavelengths": 1.7, "electronic_permittivity": 2.89, "refractive_index_at_589_nm": 1.72, "refractive_index_at_589_nm_by_polarisation": {"across c": 1.74, "along c": 1.7}, "birefringence_at_long_wavelengths": 0.037, "birefringence_at_589_nm": 0.042, "abbe_number": 39, "onset_of_direct_absorption_at_1_per_μm_eV": 4.1, "onset_above_band_gap_eV": 0.33, "onset_of_direct_absorption_at_10_per_μm_eV": 5.54, "direct_absorption_at_589_nm_per_μm": 0, "efficiency_of_an_ideal_solar_cell_0.5_μm_thick_by_direct_absorption_percent": 0.0}, "structure": {"cell": {"a": 6.322, "c": 7.324}, "sites": [["Ag", "2b", 0, 0, 0], ["Sr", "2c", "1/3", "2/3", 0.25], ["Ir", "2d", "2/3", "1/3", 0.25], ["F", "12i", 0.0542, 0.3839, 0.6206]], "relaxed_in": "r²SCAN", "starting_structure": "a calculated one from the Alexandria database"}, "ground_state": {"method": "r²SCAN", "program": "dft", "energy_above_hull_meV_per_atom": 76, "magnetic_order": "none"}, "notes_on_the_results": {"notes": ["Every transition is moved up by 1.45 eV, which makes the least direct gap 3.77 eV, as in HSE06. That is also its band gap.", "The transition across r²SCAN's least direct gap, at Γ, is forbidden or nearly so: its Kane energy 2|p|²/m is under 0.01 eV. No transition at that point up to 3.0 eV higher has a mean Kane energy of 1 eV.", "Direct absorption that is under 1 per μm, but can still matter in a thick piece, begins at the least direct gap of 3.77 eV.", "Some polarisation reaches 1 per μm at 4.07 eV, and at 4.18 eV all of them do, a spread of 0.11 eV. By axis, it is first reached at 4.07 eV across c and 4.18 eV along c.", "Up to 11 eV, the mean ε₂, smoothed by 0.1 eV, has peaks of 0.52 at 4.5 eV, 2.1 at 5.8 eV and 4.2 at 10.0 eV.", "Spin–orbit coupling, which is left out, narrows the least direct gap by 0.37 eV, and may move the onsets by as much.", "The remaining notes are on the crystal's structure and ground state.", "The crystal's relaxation moved far from the starting structure."]}, "run_times": {"this_property": ["HSE06 single point with band energies (18 atoms, 4×4×4 k-mesh, bands at 3 k-points): 44 s on 16 vCPUs (AMD EPYC).", "r²SCAN single point with independent-particle optics (18 atoms, 81 k-points, 163 bands, k·p interpolation between the k-points): 2.4 min on 4 vCPUs (Intel Xeon).", "r²SCAN single point with independent-particle optics (18 atoms, 81 k-points, 1 k-point for the optics, 46 empty bands): 18 s on 4 vCPUs (AMD EPYC).", "Together these used 22 vCPU-minutes."]}}